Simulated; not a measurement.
{"title": "The resistivity that dilute P adds to PtSi", "method": "Plane-wave PAW DFT in our DFT code, at 570 eV with a Fermi–Dirac smearing of 0.1 eV. In a small cell of 64 sites, PBEsol relaxed each defect from one or more shaken starts with no symmetry, and the lowest end was searched for lower electronic and magnetic states in each functional but LAK, which is run without spin, and only where PBEsol finds no moment. A moment that gains under 0.01 eV is dropped. That form, and up to two within 0.2 eV of it, were then relaxed with their symmetry held in a large cell of 192 sites at the crystal's own lattice, which chose between them. The resistivity is that of a lone defect in the infinite metal, to all orders in the large cell's self-consistent potential (on 3×3×3 k-points), and is averaged over its equivalent sites and orientations. One at.% is one defect for each 100 of the crystal's atoms. r²SCAN, RPBE and LAK take the same structure, scaled to their own volume of the crystal. It's the cold, dilute limit, with no phonons, clusters or Kondo effect, and with no spin–orbit coupling unless that is named.", "our tests": "In our r²SCAN tests on about ten symmetric defects in six good metals, a denser mesh or a smearing of 0.04 eV changed the resistivity by at most 2%, and a cell of half the size by at most 4% (or 5% for one very weak scatterer). On 28 impurities' places, about twice as many fresh starts of the same kinds found nothing lower by more than about 0.01 eV, but other kinds of start often did. The functionals' spread is no bound on the error. Every guest between the sites also had a separate search, which began with it in a host atom's place. That found a lower form for about one in twelve, all in compounds, and their records give that form or tell of it. About half of all the guests between the sites also had a wider search in VASP, which led to a form lower than ours for about 4% of them, so some of the rest probably have one too. Where H, B, C, N, O, F, P, S, Cl or Ar stands for a host atom, it was also searched from farther off that site. That found a lower form or pair at about one site in five, as their records say. Other guests had that search only in a few roomy hosts. About 600 of the searched sites also had a wider search in VASP, which led to a still lower form or pair at about 4% of them, so some of the rest probably have one too.", "lab check": "This method passed its lab check on elemental metals. The main method differed from the measured residual resistivities of 67 solutes and vacancies, in 12 elemental metals, by 30% on average, where our limit for passing is 35%. The 6 vacancies were off by a factor of 1.6 on average (5 too high), and the 12 solutes in cobalt by a factor of 1.6 on average (11 too low). The worst was a magnetic solute, too low by a factor of 4.9 in r²SCAN, but within a quarter in three other functionals. The main method differed from 6 less certain values, among them Ru's only two, by a factor of 2.3 on average. We found no measurement for Rh, Ir or a compound.", "host": {"formula": "PtSi", "structure": "MnP type", "space group": "Pnma (62)", "a, b and c in PBEsol, Å": [5.58, 3.608, 5.919], "note": "In r²SCAN this crystal distorted by about 0.1 Å throughout its point defects' cells, so PBEsol relaxes it, and the other functionals only take that structure. In our separate runs the perfect crystal also has imaginary harmonic phonons in r²SCAN and RPBE, and very slight ones in PBEsol, though they hadn't converged with their meshes."}, "defects": [{"defect": "P between the sites", "the added resistivity in the dilute limit, in µΩ·cm per at.%, as a mean over directions": {"PBEsol": 47.1, "r²SCAN": 46.5, "RPBE": 48.3, "LAK": 46.9}, "the methods' range, as % of their mean": 4, "that resistivity along each axis, in PBEsol": {"a": 46.6, "b": 46.0, "c": 48.8}, "that resistivity from the small cell, in PBEsol": {"relaxed": 49.3, "relaxed, with spin–orbit coupling": 53.5}, "the relaxed defect, in PBEsol": {"nearest atoms' distances from it, Å (and those of their sites in the perfect crystal)": ["1 Si at 2.13 (1.58)", "1 Si at 2.25 (2.18)", "1 Pt at 2.28 (1.80)", "2 Pt at 2.37 (1.88)"], "largest move of a host atom, Å": 0.57, "swelling of the crystal at a fixed number of sites, Å³, from the stress": 22.3, "Bader charge, e": -0.85, "host atoms' median Bader charges, e": {"Si": 1.13, "Pt": -1.13}}, "search": {"starts": 4, "of which ended in this form": 2, "next lowest ends, in PBEsol": [{"eV higher, in the large cell": 0.01, "nearest atoms": {"Pt": 2, "Si": 4}, "shortest distance, Å": 2.22}, {"eV higher, in the small cell": 0.6, "nearest atoms": {"Si": 2, "Pt": 2}, "shortest distance, Å": 2.16}]}, "doubts": ["Some of these results are doubtful; see the notes after them."], "notes_on_the_results": {"doubts": ["Another form lies within 0.04 eV, and may be the real one."]}}, {"defect": "P on the Si site", "the added resistivity in the dilute limit, in µΩ·cm per at.%, as a mean over directions": {"PBEsol": 8.61, "r²SCAN": 8.2, "RPBE": 8.97, "LAK": 8.02}, "the methods' range, as % of their mean": 11, "that resistivity along each axis, in PBEsol": {"a": 9.13, "b": 7.46, "c": 9.24}, "that resistivity from the small cell, in PBEsol": {"relaxed": 8.66, "with the host's atoms left on their sites": 7.46, "relaxed, with spin–orbit coupling": 9.68}, "the relaxed defect, in PBEsol": {"nearest atoms' distances from it, Å (and those of their sites in the perfect crystal)": ["1 Pt at 2.40 (2.42)", "2 Pt at 2.47 (2.45)", "1 Pt at 2.52 (2.51)", "2 Pt at 2.66 (2.65)", "2 Si at 2.88 (2.84)"], "largest move of a host atom, Å": 0.04, "swelling of the crystal at a fixed number of sites, Å³, from the stress": 1.0, "Bader charge, e": 0.13, "host atoms' median Bader charges, e": {"Si": 1.12, "Pt": -1.12}}, "search": {"starts": 2, "of which ended in this form": 2}}, {"defect": "P on the Pt site", "the added resistivity in the dilute limit, in µΩ·cm per at.%, as a mean over directions": {"PBEsol": 43.6, "r²SCAN": 42.8, "RPBE": 44.7, "LAK": 42.9}, "the methods' range, as % of their mean": 4, "that resistivity along each axis, in PBEsol": {"a": 40.4, "b": 38.3, "c": 52.1}, "that resistivity from the small cell, in PBEsol": {"relaxed": 44.8, "with the host's atoms left on their sites": 42.2, "relaxed, with spin–orbit coupling": 48.3}, "the relaxed defect, in PBEsol": {"nearest atoms' distances from it, Å (and those of their sites in the perfect crystal)": ["2 Si at 2.30 (2.28)", "1 Si at 2.31 (2.03)", "1 Pt at 2.47 (2.65)", "1 Si at 2.64 (2.87)", "2 Si at 2.78 (2.70)"], "largest move of a host atom, Å": 0.29, "distance from the site's middle, Å": 0.51, "swelling of the crystal at a fixed number of sites, Å³, from the stress": 3.2, "Bader charge, e": -0.9, "host atoms' median Bader charges, e": {"Si": 1.12, "Pt": -1.12}}, "search": {"starts": 2, "of which ended in this form": 2}}], "where it sits": {"about": "Each place's energy over the lowest one's, in eV, with any host atom that it replaces returned to the crystal. Vibrations are left out, and this doesn't say how much dissolves. The energies depend on the host's chemical potentials, and are given at the two outer bounds, where one of its own point defects costs nothing. A compound that forms a second phase first can stop an eV or more short of either. A functional is left out if those defects lack it, or if in it they would form by themselves. A place that is lowest at both bounds is lowest at any composition, and otherwise these don't settle it.", "at the bound that is rich in Pt": {"between the sites": {"PBEsol": 3.41, "r²SCAN": 3.12, "RPBE": 2.81}, "on the Si site": {"PBEsol": 0.0, "r²SCAN": 0.0, "RPBE": 0.0}, "on the Pt site": {"PBEsol": 1.69, "r²SCAN": 1.2, "RPBE": 1.1}}, "at the bound that is rich in Si": {"between the sites": {"PBEsol": 2.69, "r²SCAN": 2.56, "RPBE": 2.29}, "on the Si site": {"PBEsol": 0.24, "r²SCAN": 0.0, "RPBE": 0.05}, "on the Pt site": {"PBEsol": 0.0, "r²SCAN": 0.09, "RPBE": 0.0}}, "halfway between those": {"between the sites": {"PBEsol": 2.93, "r²SCAN": 2.84, "RPBE": 2.52}, "on the Si site": {"PBEsol": 0.0, "r²SCAN": 0.0, "RPBE": 0.0}, "on the Pt site": {"PBEsol": 0.73, "r²SCAN": 0.64, "RPBE": 0.52}}}, "series": ["The resistivity of P between the sites in conductors for wiring", "The resistivity of foreign atoms between the sites of PtSi", "The resistivity of P in place of an atom in conductors for wiring", "The resistivity of foreign atoms on the Si site of PtSi", "The resistivity of foreign atoms on the Pt site of PtSi"], "structures, in PBEsol": {"crystal": {"primitive vectors, Å": [[0.0, -3.6078, 0.0], [-5.5804, 0.0, 0.0], [0.0, 0.0, -5.9187]], "atoms, Å": ["Si -1.7996 -2.7058 -2.4607", "Si -3.7808 -0.9019 -3.4579", "Si -4.5898 -2.7058 -0.4986", "Si -0.9906 -0.9019 -5.42", "Pt -2.8051 -2.7058 -4.7822", "Pt -2.7753 -0.9019 -1.1365", "Pt -0.0149 -2.7058 -4.0958", "Pt -5.5654 -0.9019 -1.8229"], "supercell, in primitive vectors": [[-3, 2, 0], [-3, -2, 0], [3, 0, 2]]}, "P between the sites": {"place in the crystal, Å": [0.229, -0.902, -3.609], "nearest atoms, from there": ["P 0 0 0", "Si 2.126 0 0.033", "Si -1.306 0 -1.835", "Pt -0.472 0 2.227", "Pt -0.257 2.266 -0.657", "Pt -0.257 -2.266 -0.657", "Si -1.96 1.862 1.163", "Si -1.96 -1.862 1.163", "Pt 2.52 0 2.421", "Si 0.779 1.888 -2.837", "Si 0.779 -1.888 -2.837", "Pt 2.655 1.905 -1.248", "Pt 2.655 -1.905 -1.248", "Pt -3.024 1.771 -1.155", "Pt -3.024 -1.771 -1.155", "Si 0.726 1.854 3.149", "Si 0.726 -1.854 3.149", "Si 1.578 3.644 0.15", "Si 1.578 -3.644 0.15", "Si -3.979 0 0.176", "Pt -3.139 0 2.48", "Pt -0.201 0 -4.055", "Pt -0.228 3.703 1.806", "Pt -0.228 -3.703 1.806", "Si 3.578 1.844 1.141", "Si 3.578 -1.844 1.141", "Pt 2.59 0 -3.436"]}, "P on the Si site": {"place in the crystal, Å": [-1.8, -2.706, -2.461], "nearest atoms, from there": ["P -0.01 0 -0.019", "Pt 1.766 0 -1.64", "Pt -0.996 -1.821 1.328", "Pt -0.996 1.821 1.328", "Pt -1.04 0 -2.318", "Pt 1.816 1.822 0.642", "Pt 1.816 -1.822 0.642", "Si -2.009 -1.825 -1.01", "Si -2.009 1.825 -1.01", "Si 2.788 0 1.956", "Si -2.801 0 1.968", "Si 0.804 1.799 2.955", "Si 0.804 -1.799 2.955", "Si 0.806 -1.81 -2.963", "Si 0.806 1.81 -2.963", "Si -0.004 -3.614 0.001", "Si -0.004 3.614 0.001", "Pt -1.013 0 3.593", "Pt -3.812 0 -1.637", "Si 3.604 1.807 -0.996", "Si 3.604 -1.807 -0.996", "Pt -3.777 -1.798 0.638", "Pt -3.777 1.798 0.638", "Pt 1.783 -3.609 -1.636", "Pt 1.783 3.609 -1.636", "Pt -1.007 -3.617 -2.325", "Pt -1.007 3.617 -2.325"]}, "P on the Pt site": {"place in the crystal, Å": [-2.805, -2.706, -4.782], "nearest atoms, from there": ["P 0.146 0 0.485", "Si -1.537 0 -1.547", "Si -0.961 -1.808 1.366", "Si -0.961 1.808 1.366", "Pt 2.617 0 0.604", "Si 1.801 -1.897 -0.693", "Si 1.801 1.897 -0.693", "Pt -2.737 0 0.647", "Si 1.064 0 2.607", "Pt -0.001 1.86 -2.343", "Pt -0.001 -1.86 -2.343", "Pt -0.005 -3.558 -0.005", "Pt -0.005 3.558 -0.005", "Si 0.974 0 -3.587", "Si 3.756 0 -1.643", "Pt 0.012 -1.866 3.727", "Pt 0.012 1.866 3.727", "Si -3.729 1.789 -0.654", "Si -3.729 -1.789 -0.654", "Si -1.797 3.588 -1.641", "Si -1.797 -3.588 -1.641", "Si 1.004 -3.606 2.314", "Si 1.004 3.606 2.314", "Pt -2.764 1.765 -2.963", "Pt -2.764 -1.765 -2.963", "Pt -2.759 -1.791 2.966", "Pt -2.759 1.791 2.966"]}}, "run_times": ["PBEsol relaxation of the perfect crystal in our DFT code (8 atoms): 22 s on 8 vCPUs (AMD EPYC).", "PBEsol relaxations from several starts, without symmetry, in our DFT code, 3 runs (64 to 65 atoms): 494 to 954 s each on 16 vCPUs (AMD EPYC, AMD EPYC 9755, Intel Xeon).", "PBEsol relaxation in our DFT code, 4 runs (192 to 193 atoms): 643 to 1,155 s each on 16 vCPUs (AMD EPYC 9755, Intel Xeon).", "PBEsol search for lower electronic states in our DFT code, 3 runs (64 to 65 atoms): 357 to 602 s each on 16 vCPUs (AMD EPYC 9755, Intel Xeon).", "r²SCAN stresses of the perfect crystal, for its volume, in our DFT code (8 atoms): 45 s on 8 vCPUs (AMD EPYC).", "r²SCAN search for lower electronic states in our DFT code, 3 runs (64 to 65 atoms): 357 to 1,167 s each on 16 vCPUs (AMD EPYC, Intel Xeon).", "RPBE stresses of the perfect crystal, for its volume, in our DFT code (8 atoms): 37 s on 8 vCPUs (AMD EPYC).", "RPBE search for lower electronic states in our DFT code, 3 runs (64 to 65 atoms): 182 to 343 s each on 16 vCPUs (AMD EPYC, Intel Xeon, Intel Xeon 6975P-C).", "PBEsol residual resistivity in our DFT code, 8 runs (64 to 193 atoms): 116 to 1,223 s each on 16 vCPUs (AMD EPYC, AMD EPYC 9755, Intel Xeon, Intel Xeon 6975P-C, Intel Xeon Platinum 8259CL).", "r²SCAN residual resistivity in our DFT code, 3 runs (192 to 193 atoms): 905 to 1,013 s each on 16 vCPUs (AMD EPYC 9755, Intel Xeon Platinum 8488C).", "RPBE residual resistivity in our DFT code, in which at least one calculation stopped for want of memory: 333 s on 16 vCPUs (AMD EPYC).", "RPBE residual resistivity in our DFT code (193 atoms): 31 s on one H100.", "LAK stresses of the perfect crystal, for its volume, in our DFT code (8 atoms): 73 s on 8 vCPUs (Intel Xeon).", "LAK residual resistivity in our DFT code, in which at least one calculation stopped for want of memory: 659 s on 16 vCPUs (AMD EPYC 9755).", "LAK residual resistivity in our DFT code (193 atoms): 34 s on one H100.", "PBEsol+SOC residual resistivity in our DFT code, 3 runs (64 to 65 atoms): 598 to 986 s each on 16 vCPUs (AMD EPYC, AMD EPYC 9755, Intel Xeon).", "PBEsol single point on the perfect supercell in our DFT code, 2 runs (64 to 192 atoms): 10 to 32 s each on 16 vCPUs (AMD EPYC).", "r²SCAN single point on the perfect supercell in our DFT code (192 atoms): 41 s on 16 vCPUs (AMD EPYC).", "RPBE single point on the perfect supercell in our DFT code (192 atoms): 35 s on 16 vCPUs (AMD EPYC).", "PBEsol stresses of the perfect crystal, for its volume, in our DFT code (8 atoms): 42 s on 8 vCPUs (AMD EPYC).", "RPBE residual resistivity in our DFT code, 2 runs (192 atoms): 394 to 1,207 s each on 16 vCPUs (AMD EPYC, Intel Xeon).", "LAK residual resistivity in our DFT code, 2 runs (192 atoms): 426 to 700 s each on 16 vCPUs (AMD EPYC, Intel Xeon)."]}